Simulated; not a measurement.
{"formula": "Dy5Mo2O12", "space_group": "C2", "property": "band gap and magnetic moments under pressure", "method": {"name": "r²SCAN+U (U = 2.7 eV on Mo), from cells of slightly less and more volume with the shape and atoms relaxed, at 0 K", "program": "our DFT code", "known_error": "In our tests of r²SCAN on nine mostly stiff crystals without moments, the gap's dE/d ln V was on average 1.0 eV from the measured one and its dE/dP 7 meV per GPa, though a soft crystal's error per GPa can be many times that, and those tests say nothing of a magnet's slopes; none of those tests used our PAW files with 4f in the core."}, "notes": ["The remaining notes are on the crystal's structure and ground state.", "Dy is calculated as trivalent, with its 4f electrons held in the core, so their moment and levels are left out. Its PAW file is pslibrary's, regenerated with an added f projector that was set by agreement with VASP.", "The gap in r²SCAN+U may be too narrow, but a U on Mo or W can also open a gap in a crystal that is really a metal.", "r²SCAN+U can choose the wrong magnetic order, or give one to a crystal that really has none.", "With a U, an order of the d orbitals can distort a crystal far more than it really does."], "caution": "The crystal's structure or ground state is in some doubt; see the notes after the results.", "values": {"gap_slope_with_pressure_meV_per_GPa": null, "gap_slope_with_log_volume_eV": null, "least_direct_gap_slope_with_log_volume_eV": null, "log_moment_slope_with_log_volume": 5.29, "hydrostatic_bulk_modulus_GPa": 167}, "structure": {"cell": {"a": 12.243, "b": 5.747, "c": 7.478, "beta": 107.97}, "sites": [["Dy", "2a", 0, 0, 0], ["Dy", "4c", 0.1866, 0.5044, 0.3231], ["Dy", "4c", 0.1951, 0.5001, 0.861], ["Mo", "2b", 0, 0.2391, 0.5], ["Mo", "2b", 0, 0.7944, 0.5], ["O", "4c", 0.0003, 0.5133, 0.6835], ["O", "4c", 0.0005, 0.0146, 0.2972], ["O", "4c", 0.1534, 0.7503, 0.0728], ["O", "4c", 0.1563, 0.2545, 0.0772], ["O", "4c", 0.1592, 0.7504, 0.582], ["O", "4c", 0.1687, 0.2665, 0.5839]], "relaxed_in": "r²SCAN+U (U = 2.7 eV on Mo)", "starting_structure": "a calculated one from the Materials Project"}, "ground_state": {"method": "r²SCAN+U", "program": "our DFT code", "energy_above_hull_meV_per_atom": 0, "band_gap_eV": 1.32, "magnetic_order_without_4f_moments": "antiferromagnetic"}, "notes_on_the_results": {"notes": ["With 2% less and more volume (steps of 0.02 in ln V), and the shape and atoms relaxed, in the same magnetic order, the pressure changes by +3.50 and −3.16 GPa, which is a bulk modulus of 167 GPa. Each 1% of volume changes a by 0.28%, b by 0.43% and c by 0.27%, and the angles too.", "With no strain, the r²SCAN+U gap comes out at 1.42 eV when the crystal is relaxed again, and not 1.32, so no slope is given. From the squeezed cell to the stretched one, the conduction bands begin 1.365, 1.419 and 1.463 eV above the top of the valence bands.", "The integral of the spin density's size, which is 0.11 μB per atom, changes by −10.41% when squeezed and by +10.76% when stretched, so d ln m/d ln V is 5.29.", "The remaining notes are on the crystal's structure and ground state.", "The crystal's relaxation began in space group C2/m with 19 atoms in the primitive cell, and didn't keep that symmetry.", "A U works against bonds between atoms of Mo or W, and favours moments in their place: in our tests with r²SCAN, it removed the pairs of MoO₂'s measured structure, and took the real La₂Mo₂O₇ from 9 to 67 meV per atom above the hull. Here such atoms have moments and lie near enough to bond, so those moments, the structure and any gap may be false."]}, "run_times": {"this_property": ["Our DFT code, r²SCAN+U relaxation in a fixed cell, 11 runs (38 atoms, 90 k-points, spin-polarised): from 10 min (6 steps) to 40 min (15 steps) on 16 vCPUs (AMD EPYC), summing to 4.0 h.", "Our DFT code, r²SCAN+U single point with band energies, 3 runs (38 atoms, 90 k-points, bands at 42 k-points, spin-polarised): 3.0 to 3.3 min each on 16 vCPUs (AMD EPYC), summing to 9.3 min.", "Together these used 66 vCPU-hours."]}}